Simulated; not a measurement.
{"material": "amorphous SiO₂/largely crystalline HfO₂ with an oxide layer of 50% Ga and 50% V", "family": "dipole layers between amorphous silica and largely crystalline hafnia", "design": {"dopant": "V", "codopant": "Ga", "share": 50}, "added_cations_1e14_per_cm2": {"Ga": 3.63, "V": 3.63}, "method": "Learned potentials made this structure. NEP89 quenched the two films, and PET-MAD relaxed them, and then, with every mass set to 25 u, melted the middle of the stack at 5000 K, held it at 3200 K for 4.5 ps, cooled it to 1400 K in 9 ps and then to 100 K, and relaxed it. r²SCAN at 500 eV (PAW, Γ point, dipole correction) then relaxed it for up to 12 steps, towards 0.12 eV/Å. Atoms tagged 0 stayed where the potentials put them, and those tagged 2 moved as one body. The undoped stacks' and crystalline oxides' values were calculated beforehand in the DFT code, with the same PAW files. A threshold shift is the vacuum step of a blank, which is the same stack with a layer of HfO₂, less this stack's.", "check_against_measurements": "This method missed its check: for six elements, differences between mean shifts were 0.32 V off, where 0.25 was allowed and predicting no change gives 0.44. That supports a large change's direction, and not its size. The other quantities are unchecked. No measured shift was compared for Ga. No measured shift was compared for V.", "limits": "There is no silicon channel, gate metal or fixed charge, and the layer was put at the interface by hand. The potentials have no explicit long-range electrostatics. PET-MAD's energies favour large dipoles more than r²SCAN's do, so it probably exaggerates differences between layers. The slab's free faces can set its gap. The melt's height is fixed by an assumed volume for each oxide, which the added thickness mostly repeats.", "note": "This is one small glass. Its step scatters from glass to glass by 0.6 to 1.2 V, depending on the layer, so only the mean of many is a prediction. A state's shares are as the DFT code divides it among the atoms, and another division would give other shares.", "zero_of_the_shifts": "The blank only adds HfO₂ to HfO₂, which should shift nothing, yet its vacuum step lies 0.26 ± 0.05 V from that of the stack with no layer, for an unknown cause. So the zero of these shifts is unsure by about that much, and those from the blank were mostly more negative than the measured ones. This layer's mean shift is negative from the blank and positive from the stack with no layer, so the calculation doesn't show which way it moves a threshold.", "threshold_shift_of_all_cells_V": {"mean": -0.063, "standard_error": 0.073, "cells": 124, "mean_from_the_stack_with_no_layer": 0.216}, "r2SCAN": {"vacuum_step_hafnia_less_silica_eV": -1.303, "slab_gap_eV": 1.875, "highest_filled_state_shares": {"Si": 0.0, "O": 0.94, "Hf": 0.05, "Ga": 0.0, "V": 0.0}, "lowest_empty_state_shares": {"Si": 0.01, "O": 0.25, "Hf": 0.01, "Ga": 0.0, "V": 0.73}, "threshold_shift_V": -0.779, "largest_force_left_eV_per_angstrom": 0.685, "dopants": {"Ga": {"effective_coordination_number": 3.97, "oxygen_bond_angstrom": 1.867, "share_of_its_oxygens_on_Si": 0.47, "share_of_its_oxygens_on_Hf": 0.47}, "V": {"effective_coordination_number": 4.25, "oxygen_bond_angstrom": 1.746, "share_of_its_oxygens_on_Si": 0.27, "share_of_its_oxygens_on_Hf": 0.47}}, "Si_O_Si_bridges": 42, "oxygens_on_one_Si": 12, "O_O_bonds": 0}, "structure_from_the_learned_potentials": {"cell_angstrom": [10.5, 10.5, 29.0], "elements": "Si Si Si O O Si O Si O O O O O Si O Si O Si O O O Si O O Si O O O O O Si Si Si O Si Si O Si O O O O Si O Si O O O O O Si Si O O O Si Si O O O Si O O Si O O O O O O O O Hf O O O Hf O O O O O O O O O O O Hf Hf O O O O Hf O Hf Hf Hf Hf Hf O O O O Hf O Hf O Hf Hf O O O O Hf O O Hf O Hf Hf Hf O O Hf Hf O Hf Hf O O O O Hf O O O O O O O O O Ga V V O O O O O O V O Ga O O O V O O O O Ga O Ga O", "tags": "100000100111101010100010000011111100110000011010001111111110111101101000122212212212222111111221112121211212122211211122211221112212212111221221111111111111111111111111", "positions_angstrom": [[4.236, 6.343, 11.764], [4.351, 6.326, 8.727], [2.448, 8.462, 7.878], [2.838, 4.144, 6.038], [7.627, 9.33, 5.18], [5.653, 1.527, 7.628], [5.253, 0.677, 8.907], [7.677, 0.293, 5.875], [6.146, 0.677, 6.308], [0.902, 4.271, 12.605], [8.116, 9.115, 14.056], [3.813, 6.439, 10.22], [3.788, 7.736, 12.484], [7.079, 5.138, 5.981], [7.558, 9.846, 11.401], [1.261, 4.443, 6.288], [2.128, 4.251, 10.287], [0.442, 7.311, 6.229], [4.559, 9.345, 10.612], [1.574, 8.473, 6.495], [0.241, 3.421, 5.487], [9.214, 2.897, 5.803], [10.027, 2.748, 18.603], [8.537, 1.519, 5.144], [8.112, 7.9, 5.81], [5.745, 7.101, 8.569], [7.882, 7.853, 7.431], [10.353, 6.924, 7.68], [10.09, 3.595, 10.119], [9.862, 10.347, 12.005], [0.062, 7.548, 9.213], [9.011, 10.056, 10.636], [7.429, 5.903, 11.505], [0.28, 6.133, 9.984], [7.291, 6.694, 8.42], [4.309, 4.074, 6.717], [5.696, 9.204, 13.064], [7.134, 9.912, 12.977], [3.362, 9.729, 8.226], [4.557, 2.524, 7.029], [8.149, 4.062, 5.419], [8.451, 0.153, 7.293], [8.473, 1.536, 8.161], [9.519, 8.654, 9.902], [4.017, 10.397, 9.517], [7.405, 5.312, 7.572], [1.431, 8.41, 9.146], [3.285, 7.091, 7.792], [7.002, 2.208, 8.231], [9.685, 7.836, 5.376], [4.334, 9.229, 12.215], [1.122, 4.345, 16.266], [7.79, 6.422, 9.973], [3.351, 5.239, 12.502], [1.81, 3.475, 15.098], [0.103, 0.883, 13.016], [2.791, 1.279, 11.788], [8.941, 0.853, 9.627], [1.222, 1.43, 12.015], [4.376, 4.826, 8.151], [2.345, 4.114, 11.904], [5.818, 5.938, 11.747], [3.28, 2.766, 12.17], [0.718, 4.582, 9.518], [0.984, 4.418, 7.908], [3.019, 0.936, 10.228], [3.449, 0.038, 12.652], [9.368, 2.627, 7.401], [9.685, 2.232, 13.424], [7.318, 6.586, 5.246], [1.026, 5.926, 5.65], [5.529, 4.662, 5.791], [1.451, 10.018, 19.725], [3.794, 6.413, 22.033], [6.281, 1.167, 23.792], [3.794, 9.913, 22.035], [6.41, 2.942, 19.641], [6.323, 6.414, 21.836], [1.076, 6.409, 21.857], [5.165, 4.75, 20.105], [6.28, 4.665, 23.79], [3.481, 1.16, 23.853], [4.693, 2.896, 18.256], [8.721, 8.161, 23.856], [1.035, 4.66, 23.813], [6.281, 8.17, 23.786], [9.05, 2.906, 22.041], [9.738, 6.756, 14.507], [6.704, 10.054, 19.737], [3.966, 8.171, 18.537], [5.148, 7.974, 20.169], [10.442, 4.84, 20.039], [1.24, 8.609, 15.89], [6.323, 9.92, 21.832], [2.332, 6.411, 23.436], [0.222, 9.992, 18.13], [1.359, 6.481, 19.739], [8.918, 4.473, 18.486], [10.168, 1.158, 22.336], [1.168, 0.156, 16.295], [7.574, 9.912, 23.42], [2.499, 8.257, 20.005], [1.077, 9.912, 21.855], [1.87, 3.926, 17.689], [2.477, 4.601, 20.038], [2.332, 2.909, 23.436], [7.704, 4.6, 20.14], [10.165, 4.658, 22.338], [7.678, 8.213, 19.99], [7.573, 6.411, 23.423], [2.332, 9.911, 23.437], [9.05, 9.909, 22.039], [10.451, 8.169, 20.178], [2.452, 1.375, 19.372], [6.325, 2.91, 21.833], [1.183, 2.979, 19.709], [2.87, 6.481, 18.307], [5.188, 1.109, 20.075], [7.573, 2.908, 23.422], [3.481, 8.161, 23.852], [4.912, 4.663, 22.317], [3.813, 4.708, 18.524], [6.71, 6.401, 19.807], [1.078, 2.905, 21.854], [3.796, 2.912, 22.037], [9.165, 8.244, 18.54], [4.156, 0.923, 18.101], [7.414, 3.369, 17.975], [4.911, 8.164, 22.314], [4.913, 1.163, 22.316], [2.916, 1.357, 16.423], [1.037, 8.162, 23.813], [8.719, 4.658, 23.854], [7.727, 1.366, 19.819], [10.166, 8.161, 22.338], [4.332, 4.866, 16.256], [0.027, 1.029, 20.255], [4.924, 2.756, 14.504], [1.037, 1.162, 23.813], [8.723, 1.157, 23.855], [9.146, 8.035, 16.429], [9.051, 6.41, 22.044], [3.48, 4.662, 23.851], [8.205, 10.026, 18.298], [9.802, 3.75, 11.93], [5.309, 6.325, 16.278], [0.243, 7.306, 16.151], [8.162, 4.554, 11.954], [7.586, 2.883, 15.305], [5.488, 6.348, 18.062], [6.925, 0.873, 13.643], [1.314, 5.916, 15.882], [5.738, 1.082, 16.391], [6.284, 1.836, 15.012], [6.802, 6.609, 15.304], [3.455, 2.927, 15.517], [0.288, 6.935, 17.964], [2.795, 9.788, 17.987], [7.878, 6.974, 12.714], [8.193, 7.385, 14.354], [10.009, 1.264, 16.443], [9.989, 4.12, 16.302], [0.746, 0.248, 14.338], [5.346, 9.75, 18.261], [9.393, 2.584, 15.336], [8.216, 6.391, 18.35], [9.3, 1.021, 18.673], [4.354, 7.638, 16.217]]}, "structure_after_r2SCAN": {"cell_angstrom": [10.5, 10.5, 29.0], "elements": "Si Si Si O O Si O Si O O O O O Si O Si O Si O O O Si O O Si O O O O O Si Si Si O Si Si O Si O O O O Si O Si O O O O O Si Si O O O Si Si O O O Si O O Si O O O O O O O O Hf O O O Hf O O O O O O O O O O O Hf Hf O O O O Hf O Hf Hf Hf Hf Hf O O O O Hf O Hf O Hf Hf O O O O Hf O O Hf O Hf Hf Hf O O Hf Hf O Hf Hf O O O O Hf O O O O O O O O O Ga V V O O O O O O V O Ga O O O V O O O O Ga O Ga O", "tags": "100000100111101010100010000011111100110000011010001111111110111101101000122212212212222111111221112121211212122211211122211221112212212111221221111111111111111111111111", "positions_angstrom": [[4.243, 6.341, 11.773], [4.351, 6.326, 8.727], [2.448, 8.462, 7.878], [2.838, 4.144, 6.038], [7.627, 9.33, 5.18], [5.653, 1.527, 7.628], [5.389, 0.534, 8.837], [7.677, 0.293, 5.875], [6.146, 0.677, 6.308], [0.756, 4.509, 12.467], [8.067, 9.422, 13.844], [3.823, 6.388, 10.228], [3.767, 7.733, 12.484], [7.079, 5.138, 5.981], [7.454, 9.784, 11.132], [1.261, 4.443, 6.288], [2.078, 4.156, 10.285], [0.442, 7.311, 6.229], [4.477, 9.294, 10.563], [1.574, 8.473, 6.495], [0.241, 3.421, 5.487], [9.214, 2.897, 5.803], [10.238, 3.121, 18.028], [8.537, 1.519, 5.144], [8.112, 7.9, 5.81], [5.745, 7.101, 8.569], [7.882, 7.853, 7.431], [10.353, 6.924, 7.68], [9.998, 3.632, 10.019], [9.72, 10.294, 11.885], [0.081, 7.532, 9.194], [8.944, 10.005, 10.483], [7.454, 6.084, 11.513], [0.316, 6.129, 9.97], [7.291, 6.694, 8.42], [4.309, 4.074, 6.717], [5.626, 9.401, 12.958], [7.07, 10.05, 12.693], [3.362, 9.729, 8.226], [4.557, 2.524, 7.029], [8.149, 4.062, 5.419], [8.451, 0.153, 7.293], [8.473, 1.536, 8.161], [9.504, 8.631, 9.792], [4.094, 10.39, 9.464], [7.405, 5.312, 7.572], [1.446, 8.4, 9.155], [3.285, 7.091, 7.792], [7.002, 2.208, 8.231], [9.685, 7.836, 5.376], [4.252, 9.238, 12.165], [1.36, 4.524, 15.676], [7.799, 6.452, 9.942], [3.358, 5.175, 12.443], [1.878, 3.519, 14.559], [0.079, 0.936, 12.602], [2.676, 1.24, 11.586], [8.961, 0.868, 9.592], [1.091, 1.286, 11.385], [4.376, 4.826, 8.151], [2.203, 4.193, 11.9], [5.846, 6.101, 11.843], [2.944, 2.684, 12.346], [0.69, 4.575, 9.49], [0.984, 4.418, 7.908], [3.306, 1.139, 10.134], [3.298, 0.032, 12.501], [9.368, 2.627, 7.401], [9.765, 2.31, 13.034], [7.318, 6.586, 5.246], [1.026, 5.926, 5.65], [5.529, 4.662, 5.791], [1.659, 10.288, 19.067], [4.022, 6.738, 21.356], [6.509, 1.492, 23.115], [4.022, 10.237, 21.357], [6.633, 3.297, 18.959], [6.551, 6.738, 21.158], [1.304, 6.734, 21.179], [5.381, 5.074, 19.431], [6.508, 4.989, 23.112], [3.71, 1.484, 23.176], [4.932, 3.223, 17.574], [8.949, 8.486, 23.178], [1.264, 4.984, 23.135], [6.509, 8.494, 23.108], [9.278, 3.231, 21.364], [10.114, 7.023, 13.928], [6.922, 10.358, 19.068], [4.181, 8.494, 17.884], [5.396, 8.341, 19.513], [10.668, 5.173, 19.419], [1.517, 8.747, 15.231], [6.551, 10.245, 21.154], [2.561, 6.735, 22.758], [0.498, 9.991, 17.465], [1.585, 6.778, 19.072], [9.164, 4.897, 17.877], [10.396, 1.483, 21.658], [1.426, 0.26, 15.776], [7.802, 10.236, 22.743], [2.724, 8.565, 19.352], [1.306, 10.236, 21.178], [2.113, 4.165, 17.084], [2.71, 4.919, 19.371], [2.56, 3.233, 22.758], [7.927, 4.952, 19.489], [10.393, 4.982, 21.661], [7.924, 8.545, 19.345], [7.802, 6.736, 22.745], [2.56, 10.235, 22.759], [9.278, 10.234, 21.362], [10.674, 8.438, 19.513], [2.636, 1.674, 18.66], [6.553, 3.234, 21.156], [1.433, 3.294, 19.045], [3.07, 6.796, 17.646], [5.402, 1.439, 19.391], [7.801, 3.232, 22.744], [3.709, 8.485, 23.175], [5.14, 4.987, 21.639], [4.042, 5.043, 17.841], [6.921, 6.752, 19.158], [1.306, 3.229, 21.176], [4.024, 3.236, 21.36], [9.392, 8.535, 17.883], [4.387, 1.249, 17.417], [7.698, 3.713, 17.337], [5.139, 8.489, 21.637], [5.141, 1.487, 21.638], [3.164, 1.425, 15.624], [1.265, 8.486, 23.136], [8.948, 4.982, 23.176], [7.923, 1.692, 19.149], [10.394, 8.485, 21.66], [4.568, 5.402, 15.609], [0.219, 1.282, 19.537], [5.14, 3.112, 13.922], [1.265, 1.487, 23.135], [8.951, 1.482, 23.177], [9.356, 8.248, 15.758], [9.279, 6.735, 21.366], [3.708, 4.987, 23.173], [8.464, 10.337, 17.661], [9.683, 3.866, 11.795], [5.553, 6.758, 15.713], [0.569, 7.411, 15.452], [8.094, 4.695, 11.963], [7.829, 3.098, 14.77], [5.652, 6.7, 17.485], [6.954, 1.134, 13.046], [1.674, 6.064, 15.238], [5.929, 1.37, 15.775], [6.468, 2.157, 14.425], [7.156, 6.851, 14.895], [3.436, 2.731, 14.361], [0.42, 7.014, 17.294], [3.008, 10.104, 17.324], [8.078, 7.278, 12.459], [8.489, 7.736, 14.125], [10.268, 1.475, 16.039], [10.215, 4.402, 15.727], [0.89, 0.447, 13.879], [5.56, 10.082, 17.605], [9.609, 2.786, 14.951], [8.35, 6.738, 17.668], [9.46, 1.411, 18.01], [4.633, 8.121, 15.644]]}, "run_times": ["melt and quench of 2 cells with the learned potential PET-MAD, 64 runs (168 atoms): 2,579 to 6,578 s each on 4 vCPUs (AMD EPYC, Intel Xeon).", "r²SCAN relaxation, 128 runs (168 atoms): 126 to 1,663 s each on 16 vCPUs (AMD EPYC, Intel Xeon).", "HSE06 single point, 4 runs (168 atoms): 616 to 1,709 s each on 16 vCPUs (AMD EPYC, Intel Xeon)."]}